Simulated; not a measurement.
{"subject": "A step of wet etching: the Ga–N bond of Ga(OH)₂(H₂O)–NHGa(OH)₂(H₂O), attacked in water by F⁻, with 3 further water molecules", "context": "The cluster is a free molecule that stands for one site of GaN, with no lattice to hold it. A metal starts with at most four neighbours here, fewer than it has in many solids, and so may react far more easily than its film. Its levels include its uptake of water, which is taken to be fast, so they aren't like for like with a nonmetal's. It can take up only the case's own few waters, which it shares with any second metal, so it may still have too few. The etchant is met in ammonium fluoride and buffered HF. Clusters and etchants are crossed systematically, so this needn't be a workable etch, and one step's rate isn't a film's etch rate.", "cluster_smiles": "[OH][Ga]([OH])(<-[OH2])[NH:2][Ga:1]([OH])([OH])<-[OH2]", "etchant_smiles": "[F-:3]", "numbered_atoms": "1 is the centre, 2 leaves it, and 3 or an atom like it attacks. Protons on N, O, S and halogens are free to move, so the names are of the starting forms.", "total_charge": -1, "method": {"search": "A learned potential (OrbMol-v2), with a correction for the solvent that we fitted to DFT, searched at random for the complexes, intermediates and saddles, with protons passing directly or by way of the other molecules. It kept only paths on which the named etchant breaks the named bond, though a water may bind the centre too, and which leave the cluster's other bonds whole. So an attack by another of the molecules, on another bond or on a capping group may be faster. It also left out structures with a further bridge to a metal, which can be much lower. Most of that search ran on a quicker network that we taught to copy the potential, which then refined the lowest. A second search tried more of the waters on each metal, and other ways of sharing them and their protons, at the minima and saddles of the likelier paths, and a third did so again at those that then seemed to decide the barrier. DFT converged those that seemed clearly lower, and ωB97M-V chose among them. B3LYP-D4 binds each of a metal's ligands about 10 kJ/mol more weakly than ωB97M-V. That, and its liking for H₃O⁺, were then allowed for in choosing those forms, the paths and the side wells. All structures are closed shells, so no path by way of radicals, or of the solid's own electrons and holes, was searched.", "structures_and_vibrations": "B3LYP-D4 in PySCF, in a C-PCM continuum of water with SMD's radii (but at least 2 Å for metals), then converged the lowest candidates, followed each saddle downhill to both its ends by relaxations in short steps, and gave the vibrations, by differences of its forces. Its basis is def2-SVP on H to F, and def2-TZVP on heavier atoms without the main groups' f functions, with diffuse functions on N, chalcogens and halogens. Every structure, vibration and energy here is from DFT or beyond. ", "energies": "Final energies are single points by PySCF, in the def2-TZVPD basis with density fitting, in SMD's continuum of water at 25 °C, with SMD18's radii for Br and I and at least 2 Å for each metal. Elements past Kr have def2's scalar-relativistic core potentials, and there is no other relativity, no spin–orbit coupling and no counterpoise correction. The second continuum is C-PCM, with 1.2 times the van der Waals radii (1.32 Å for H, and at least 2.4 Å for metals) and no surface tensions. The values in a vacuum are on the same structures. There most ions with two or more negative charges don't bind their last electrons, which only the basis holds in. CCSD(T) is a composite estimate of its basis limit in a vacuum, with ωB97M-V's solvation energy added: Hartree–Fock in quadruple zeta, MP2's correlation extrapolated from triple and quadruple zeta (both by PySCF), and Psi4's DLPNO-CCSD(T) less its local MP2 in triple zeta, with its normal cut-offs, but for a tight one on pairs and looser ones on triples. The bases are jun-cc-pV(n+d)Z for H, B to F and Al to Cl, cc-pwCVnZ for the d block, and aug-cc-pwCVnZ less its highest diffuse shell for the heavier p block, with core potentials from Cu on. The d block's outer cores and the heavier p block's d shells are correlated, and other cores are frozen. On 14 small reactions of ours, the local approximation was 0.014 eV (0.6% of their mean size) from canonical CCSD(T) on average, and at most 0.04 eV (3%), and bound every complex a little too weakly.", "charges_and_bond_orders": "Charges, Wiberg's bond orders (both in intrinsic atomic orbitals) and frontier levels are ωB97M-V's in SMD. Atoms are numbered by their lines in that point's own structure, and angles are in degrees.", "free_energies": "A free energy adds to each method's energy the zero-point and thermal terms of a rigid rotor and harmonic oscillator, with Grimme's free-rotor entropy for soft modes, at 1 mol/L. Each state is the lowest arrangement that was found for it, with no symmetry number or entropy of conformers, so values are for one bond. Changes of conformer and of hydrogen bonds, the moves of protons away from an intermediate's centre or within the reactants' and products' complexes, and a metal's uptake of water are all taken to be fast.", "barriers_and_rates": "The barrier is the largest rise in free energy along the path, from the separate reactants, their complex, or any intermediate that is reached before that rise's top. B3LYP-D4, with estimated thermal terms, judges which minima off the path are so reached. But where such a minimum seemed deep enough to raise the barrier, and its way in lay within about 30 kJ/mol of that top, ωB97M-V at 25 °C settles it for all methods. Every method's barrier is along the path that is lowest by ωB97M-V, which needn't be its own lowest. Rates are Eyring's, with no tunnelling or recrossing. The continuum is that of pure water at 25 °C at every temperature, which is a rough stand-in for a hot or concentrated bath, and its own entropy is counted in the energy. Bringing molecules together costs a gas's entropy here, so a barrier from the separate reactants probably grows too fast with temperature, by roughly 15 kJ/mol in 100 K, and these rates give no reliable activation energy."}, "known_errors": "These calculations missed their check against measurements, in every method. On 31 measured rates of molecules in water, ωB97M-V's barriers are 13 kJ/mol (17%) off on average, which is over a hundredfold in rate. It orders 49 of 53 clearly different pairs of molecules' rates rightly, but its differences are about as far off as the measured ones are large. Against 19 etch rates of Si, Ge and their compounds, each taken as one site's barrier, it's 27 kJ/mol (30%) off, and orders only 16 of 21 clear pairs rightly, so it doesn't predict selectivities. Its 22 activation energies are 30 kJ/mol (51%) too low on average. No molecule tested an oxidation, fluoride's attack on Si, or any bond of Si or Ge but Si–O, and nothing tested HfO₂, ZrO₂, a low-k film or any III–V compound but AlN. For metals, ωB97M-V's barriers are 15 kJ/mol (29%) too low on average for eight exchanges on dissolved Al and Ga. Against nine etch rates of metals' oxides they are 44 (54%) too low, and order only 8 of 14 clear pairs rightly. In our own tests, three new searches in place of the one, with an earlier and less thorough way of following them up, moved 102 barriers by 4 kJ/mol (6%) on average, 13 of them by over 10, and by at most 26. Converging and vibrating the structures again in a triple-zeta basis on every atom moved 21 smaller cases' barriers by 1.2 kJ/mol (1.4%) on average, and by at most 4. The forces leave out the grid's response. Adding it, on a finer grid, moved 34 structures' free energies by 0.3 kJ/mol on average (0.4% of a typical barrier), and by at most 3.", "separate_reactants": {"about": "The zero of every level is the cluster alone at 1 mol/L, and the etchant together with its waters at 1 mol/L, each in the continuum. The cluster's form has NH₂(Ga)(Ga) and OH(Ga) in place of the named form's NH(Ga)(Ga) and OH₂(Ga), since none was found that is clearly lower by ωB97M-V. Its metal has taken up no more water there, so the other levels include any that it then binds.", "cluster": {"centre": "Ga6", "centre's_charge": 1.39, "centre's_neighbours": [{"atoms": "Ga6–N5", "group": "NH₂(Ga), which leaves", "length_ang": 1.963, "bond_order": 0.54, "charge": -0.96, "hydrogen_bonds_accepted": 0}, {"atoms": "Ga6–O7", "group": "OH₂", "length_ang": 1.975, "bond_order": 0.42, "charge": -0.71, "hydrogen_bonds_accepted": 0, "angle_from_the_leaving_atom": 96}, {"atoms": "Ga6–O8", "group": "OH", "length_ang": 1.833, "bond_order": 0.71, "charge": -0.95, "hydrogen_bonds_accepted": 0, "angle_from_the_leaving_atom": 109}, {"atoms": "Ga6–O9", "group": "OH", "length_ang": 1.825, "bond_order": 0.74, "charge": -0.92, "hydrogen_bonds_accepted": 0, "angle_from_the_leaving_atom": 119}], "highest_filled_eV": -10.765, "lowest_empty_eV": 0.337}, "etchant_with_its_waters": {"molecules": "F⁻ + 3 H₂O", "highest_filled_eV": -11.043, "imaginary_modes_counted_as_real_per_cm": ["44i"]}}, "mechanism": "binding first: the metal takes a new group, beside its waters or in place of one, and the bond breaks afterwards", "lowest_path_found": [{"point": "the reactants' complex", "molecules": "Ga₂H₉NO₆ + F⁻ + 3 H₂O", "free_energy_at_25_C_kJ_per_mol": {"ωB97M-V": 4.5, "PBE0-D3(BJ)": -1.9, "r²SCAN-D4": -5.7, "LC-ωPBE-D3(BJ)": 6.0, "ωB97M-V in C-PCM": 2.2}, "energy_without_thermal_terms_by_ωB97M-V_kJ_per_mol": -76.9, "centre": "Ga6", "centre's_charge": 1.34, "centre's_neighbours": [{"atoms": "Ga6–N5", "group": "NH₂(Ga), which leaves", "length_ang": 1.983, "bond_order": 0.5, "charge": -0.95, "hydrogen_bonds_accepted": 0}, {"atoms": "Ga6–O7", "group": "OH", "length_ang": 1.855, "bond_order": 0.69, "charge": -0.94, "hydrogen_bonds_accepted": 0, "angle_from_the_leaving_atom": 110}, {"atoms": "Ga6–O8", "group": "OH", "length_ang": 1.835, "bond_order": 0.72, "charge": -0.96, "hydrogen_bonds_accepted": 0, "angle_from_the_leaving_atom": 112}, {"atoms": "Ga6–O11", "group": "OH", "length_ang": 1.881, "bond_order": 0.58, "charge": -0.85, "hydrogen_bonds_accepted": 2, "angle_from_the_leaving_atom": 103}]}, {"point": "saddle 1", "what": "Between the two ends of its descents, Ga6–F10 forms.", "unstable_mode_per_cm": "100i", "that_mode_mostly_changes": ["Ga6–F10"], "free_energy_at_25_C_kJ_per_mol": {"ωB97M-V": 16.7, "PBE0-D3(BJ)": 16.1, "r²SCAN-D4": 7.7, "LC-ωPBE-D3(BJ)": 23.3, "ωB97M-V in C-PCM": 8.2}, "energy_without_thermal_terms_by_ωB97M-V_kJ_per_mol": -65.7, "centre": "Ga6", "centre's_charge": 1.34, "centre's_neighbours": [{"atoms": "Ga6–N5", "group": "NH₂(Ga), which leaves", "length_ang": 1.957, "bond_order": 0.54, "charge": -0.95, "hydrogen_bonds_accepted": 0}, {"atoms": "Ga6–O7", "group": "OH", "length_ang": 1.87, "bond_order": 0.63, "charge": -0.9, "hydrogen_bonds_accepted": 1, "angle_from_the_leaving_atom": 100}, {"atoms": "Ga6–O8", "group": "OH", "length_ang": 1.837, "bond_order": 0.72, "charge": -0.94, "hydrogen_bonds_accepted": 0, "angle_from_the_leaving_atom": 125}, {"atoms": "Ga6–O9", "group": "OH₂", "length_ang": 1.959, "bond_order": 0.44, "charge": -0.73, "hydrogen_bonds_accepted": 0, "angle_from_the_leaving_atom": 107}, {"atoms": "Ga6–F10", "group": "F", "length_ang": 2.564, "bond_order": 0.15, "charge": -0.68, "hydrogen_bonds_accepted": 2, "angle_from_the_leaving_atom": 77}]}, {"point": "intermediate 1", "what": "an intermediate with the bond whole, and a new group other than water on the metal", "molecules": "Ga₂H₇NO₅F⁻ + 4 H₂O", "free_energy_at_25_C_kJ_per_mol": {"ωB97M-V": -14.6, "PBE0-D3(BJ)": -15.6, "r²SCAN-D4": -19.6, "LC-ωPBE-D3(BJ)": -7.0, "ωB97M-V in C-PCM": -24.7}, "energy_without_thermal_terms_by_ωB97M-V_kJ_per_mol": -101.6, "centre": "Ga6", "centre's_charge": 1.4, "centre's_neighbours": [{"atoms": "Ga6–N5", "group": "NH₂(Ga), which leaves", "length_ang": 1.947, "bond_order": 0.56, "charge": -0.95, "hydrogen_bonds_accepted": 0}, {"atoms": "Ga6–O7", "group": "OH", "length_ang": 1.854, "bond_order": 0.63, "charge": -0.87, "hydrogen_bonds_accepted": 2, "angle_from_the_leaving_atom": 108}, {"atoms": "Ga6–O8", "group": "OH", "length_ang": 1.854, "bond_order": 0.63, "charge": -0.86, "hydrogen_bonds_accepted": 2, "angle_from_the_leaving_atom": 109}, {"atoms": "Ga6–F10", "group": "F", "length_ang": 1.837, "bond_order": 0.57, "charge": -0.64, "hydrogen_bonds_accepted": 0, "angle_from_the_leaving_atom": 108}]}, {"point": "saddle 2", "what": "Between the two ends of its descents, Ga6–N5 breaks.", "unstable_mode_per_cm": "101i", "that_mode_mostly_changes": ["N5–Ga6"], "free_energy_at_25_C_kJ_per_mol": {"ωB97M-V": 38.3, "PBE0-D3(BJ)": 38.5, "r²SCAN-D4": 30.3, "LC-ωPBE-D3(BJ)": 48.9, "ωB97M-V in C-PCM": 16.7}, "energy_without_thermal_terms_by_ωB97M-V_kJ_per_mol": -42.6, "centre": "Ga6", "centre's_charge": 1.36, "centre's_neighbours": [{"atoms": "Ga6–N5", "group": "NH₂(Ga), which leaves", "length_ang": 3.015, "bond_order": 0.1, "charge": -0.99, "hydrogen_bonds_accepted": 0}, {"atoms": "Ga6–O7", "group": "OH", "length_ang": 1.845, "bond_order": 0.68, "charge": -0.95, "hydrogen_bonds_accepted": 0, "angle_from_the_leaving_atom": 73}, {"atoms": "Ga6–O8", "group": "OH", "length_ang": 1.861, "bond_order": 0.62, "charge": -0.9, "hydrogen_bonds_accepted": 1, "angle_from_the_leaving_atom": 79}, {"atoms": "Ga6–F10", "group": "F", "length_ang": 1.856, "bond_order": 0.53, "charge": -0.67, "hydrogen_bonds_accepted": 0, "angle_from_the_leaving_atom": 175}, {"atoms": "Ga6–O11", "group": "OH", "length_ang": 1.88, "bond_order": 0.56, "charge": -0.84, "hydrogen_bonds_accepted": 2, "angle_from_the_leaving_atom": 83}]}, {"point": "the products' complex", "molecules": "GaH₆NO₃ + GaH₃O₃F⁻ + 3 H₂O", "free_energy_at_25_C_kJ_per_mol": {"ωB97M-V": -22.6, "PBE0-D3(BJ)": -23.6, "r²SCAN-D4": -29.8, "LC-ωPBE-D3(BJ)": -16.0, "ωB97M-V in C-PCM": -38.3}, "energy_without_thermal_terms_by_ωB97M-V_kJ_per_mol": -104.0, "centre": "Ga6", "centre's_charge": 1.38, "centre's_neighbours": [{"atoms": "Ga6–N5", "group": "NH₃(Ga), which leaves", "length_ang": 3.698, "bond_order": 0, "charge": -0.79, "hydrogen_bonds_accepted": 0}, {"atoms": "Ga6–O7", "group": "OH", "length_ang": 1.833, "bond_order": 0.71, "charge": -0.97, "hydrogen_bonds_accepted": 0}, {"atoms": "Ga6–O8", "group": "OH", "length_ang": 1.864, "bond_order": 0.62, "charge": -0.91, "hydrogen_bonds_accepted": 1}, {"atoms": "Ga6–O9", "group": "OH", "length_ang": 1.87, "bond_order": 0.59, "charge": -0.88, "hydrogen_bonds_accepted": 2}, {"atoms": "Ga6–F10", "group": "F", "length_ang": 1.841, "bond_order": 0.55, "charge": -0.65, "hydrogen_bonds_accepted": 0}]}], "barrier": {"at_25_C_kJ_per_mol": {"ωB97M-V": 52.9, "PBE0-D3(BJ)": 54.1, "r²SCAN-D4": 49.9, "LC-ωPBE-D3(BJ)": 55.9, "ωB97M-V in C-PCM": 41.5}, "range_over_the_methods_kJ_per_mol": 14.4, "that_range_as_percent_of_ωB97M-V's_barrier": 27, "by_ωB97M-V_it_runs": "from intermediate 1 to saddle 2", "its_parts_by_ωB97M-V_kJ_per_mol": {"energy_in_a_vacuum": 71.8, "the_continuum": -12.8, "zero_point_energy": -7.6, "thermal_enthalpy": -1.2, "minus_T_times_entropy": 2.6}, "the_same_rise_by_the_structures'_B3LYP-D4_kJ_per_mol": 60.4}, "rates": [{"celsius": 25, "barrier_by_ωB97M-V_kJ_per_mol": 52.9, "log10_of_the_rate_per_second_with_1_mol_per_L_of_etchant": {"ωB97M-V": 3.5, "PBE0-D3(BJ)": 3.3, "r²SCAN-D4": 4.0, "LC-ωPBE-D3(BJ)": 3.0, "ωB97M-V in C-PCM": 5.5}}, {"celsius": 80, "barrier_by_ωB97M-V_kJ_per_mol": 53.3, "log10_of_the_rate_per_second_with_1_mol_per_L_of_etchant": {"ωB97M-V": 5.0, "PBE0-D3(BJ)": 4.8, "r²SCAN-D4": 5.4, "LC-ωPBE-D3(BJ)": 3.8, "ωB97M-V in C-PCM": 6.7}}], "net_reaction": {"about": "That bond's reaction with the neutral reagent, between separate molecules in the continuum with no explicit water, each at 1 mol/L but for water, which is pure. The form of [OH][Ga]([OH])(<-[OH2])[NH][Ga]([OH])([OH])<-[OH2] that is used has NH₂(Ga)(Ga) and OH(Ga) in place of the named form's NH(Ga)(Ga) and OH₂(Ga), since none was found that is clearly lower by ωB97M-V. The form of [NH2][Ga]([OH])([OH])<-[OH2] that is used has NH₃(Ga) and OH(Ga) in place of the named form's NH₂(Ga) and OH₂(Ga), since none was found that is clearly lower by ωB97M-V. Against eight measured equilibria, ωB97M-V's net reactions are 28 kJ/mol (109%) too favourable for the four in which HF replaces a borate's OH, and 6 (47%) off on average for the rest. Against the NBS tables (Wagman et al., J. Phys. Chem. Ref. Data 11, Suppl. 2, 1982), ωB97M-V in SMD hydrates a lone HF 14 kJ/mol (43%) too weakly, and a water 4 kJ/mol (16%) too strongly, which by itself makes the side with HF too high.", "smiles": "F + [OH][Ga]([OH])(<-[OH2])[NH][Ga]([OH])([OH])<-[OH2] >> [NH2][Ga]([OH])([OH])<-[OH2] + [OH][Ga]([OH])(<-[OH2])[F]", "free_energy_at_25_C_kJ_per_mol": {"ωB97M-V": -54.0, "PBE0-D3(BJ)": -46.7, "r²SCAN-D4": -50.9, "LC-ωPBE-D3(BJ)": -52.5, "CCSD(T)": -53.6, "ωB97M-V in C-PCM": -43.9}, "energy_without_thermal_terms_by_ωB97M-V_kJ_per_mol": -31.6}, "starts_in_the_search": 10721, "series": ["M(OH)₂(H₂O)–NHM(OH)₂(H₂O), in which what changes is the element M", "Ga(OH)₂(H₂O)–NHGa(OH)₂(H₂O) with each etchant"], "structures_ang": {"the separate cluster": ["O -0.517 -1.581 -1.218", "Ga 0.485 -1.435 0.378", "O -0.716 -1.233 1.777", "O 1.844 -2.663 0.526", "N 1.234 0.393 0.251", "Ga -0.198 1.701 -0.057", "O -0.881 0.864 -1.710", "O -1.450 1.530 1.270", "O 0.253 3.384 -0.599", "H -0.039 -2.058 -1.913", "H -1.351 -1.961 1.838", "H 1.505 -3.556 0.693", "H -1.798 1.090 -1.943", "H 1.934 0.441 -0.496", "H -0.809 -0.175 -1.631", "H -1.407 0.604 1.590", "H 0.181 4.025 0.124", "H 1.729 0.631 1.117"], "the reactants' complex": ["O 2.227 -1.415 -0.763", "Ga 1.480 -0.265 0.469", "O 2.441 0.130 1.995", "O 1.168 1.405 -0.420", "N -0.208 -1.042 1.056", "Ga -1.936 -0.413 0.313", "O -3.332 -1.449 0.960", "O -2.327 1.306 0.821", "O 0.755 1.986 3.224", "F -0.165 2.939 0.887", "O -1.730 -0.675 -1.539", "O 0.130 -2.653 -2.075", "O -0.065 1.024 -2.700", "H 2.889 -0.983 -1.324", "H 3.301 0.529 1.793", "H 0.593 2.104 0.133", "H 0.738 1.298 -1.327", "H -0.264 -0.938 2.075", "H -3.287 -2.356 0.624", "H -1.543 1.900 0.834", "H 0.380 2.389 2.405", "H 1.403 1.332 2.875", "H -0.158 -2.053 0.889", "H -2.585 -0.749 -1.989", "H 0.920 -2.242 -1.653", "H -0.584 -1.995 -1.913", "H 0.485 0.518 -3.317", "H -0.727 0.368 -2.334"], "saddle 1": ["O 1.168 -0.396 -3.098", "Ga 1.130 0.336 -1.394", "O -0.329 1.513 -1.368", "O 2.533 1.440 1.930", "N 0.793 -1.056 -0.037", "Ga -1.004 -1.154 0.733", "O -1.859 -2.173 -0.582", "O -1.429 -1.909 2.352", "O -1.856 0.587 0.452", "F 0.306 0.152 2.507", "O 2.690 1.161 -0.828", "O -1.458 1.950 2.681", "O -1.171 -1.894 -3.218", "H 1.958 -0.937 -3.245", "H -0.745 1.593 -2.240", "H -0.682 1.307 2.730", "H 1.695 0.955 2.146", "H 1.452 -0.923 0.735", "H -2.811 -2.253 -0.429", "H -0.913 -1.392 2.994", "H -1.340 1.053 -0.304", "H -1.804 1.192 1.253", "H 2.868 1.977 -1.319", "H 2.609 1.380 0.950", "H 1.014 -1.965 -0.456", "H -1.066 2.822 2.525", "H -0.325 -1.389 -3.207", "H -1.425 -1.978 -2.265"], "intermediate 1": ["O 0.127 -1.353 -1.989", "Ga -1.296 -0.402 -1.242", "O -2.544 -0.061 -2.570", "O -2.119 -1.222 0.195", "N -0.483 1.327 -0.696", "Ga 0.797 1.517 0.758", "O 2.384 0.702 0.253", "O 0.030 0.883 2.323", "O -2.729 0.860 1.925", "F 1.122 3.311 0.987", "O 2.244 0.354 -2.519", "O 1.834 -1.994 0.057", "O -0.084 -1.861 2.059", "H -0.168 -2.050 -2.594", "H -3.416 0.128 -2.193", "H -1.452 -1.554 0.836", "H 2.427 0.553 -1.574", "H -1.268 1.953 -0.485", "H -0.045 1.720 -1.538", "H 0.469 1.224 3.116", "H -1.790 0.982 2.187", "H -2.660 0.119 1.277", "H -0.025 -0.896 2.257", "H 1.490 -0.276 -2.460", "H 2.157 -1.072 0.191", "H 1.227 -1.894 -0.717", "H 0.626 -1.999 1.386", "H 3.146 1.001 0.771"], "saddle 2": ["O -0.625 2.990 -0.452", "Ga -0.829 1.340 0.378", "O -1.800 1.382 1.968", "O 0.990 0.900 0.999", "N -1.320 0.025 -0.872", "Ga 1.116 -1.559 -1.678", "O 0.034 -1.442 -3.167", "O 0.534 -2.538 -0.206", "O 1.111 2.312 -2.506", "F 2.532 -2.586 -2.299", "O 2.006 0.024 -1.192", "O 0.827 -1.403 2.226", "O -1.730 -1.007 3.192", "H -0.280 3.666 0.150", "H -1.486 2.072 2.572", "H 1.502 0.599 0.170", "H 0.961 0.066 1.575", "H -1.823 -0.751 -0.438", "H -0.718 -0.894 -2.890", "H -0.414 -2.727 -0.273", "H 1.463 1.482 -2.113", "H 0.499 2.647 -1.809", "H -1.949 0.415 -1.578", "H 2.968 -0.086 -1.231", "H -0.084 -1.370 2.605", "H 0.725 -1.877 1.355", "H -2.399 -1.563 2.765", "H -1.809 -0.116 2.749"], "the products' complex": ["O 1.643 -1.680 1.948", "Ga 1.289 -1.089 0.229", "O 2.689 -1.235 -0.994", "O -0.276 -1.898 -0.303", "N 1.106 0.901 0.280", "Ga -2.562 0.778 0.738", "O -2.619 -1.045 0.916", "O -2.334 1.293 -1.038", "O -1.220 1.501 1.821", "F -4.179 1.432 1.330", "O 1.732 0.312 -3.014", "O -0.948 -0.449 -2.609", "O -0.058 -0.239 3.623", "H 2.557 -1.492 2.208", "H 2.851 -2.154 -1.254", "H 0.557 -0.750 3.047", "H -0.546 -1.514 -1.168", "H 1.954 1.339 0.652", "H -1.786 -1.422 0.544", "H -2.044 2.214 -1.113", "H 0.959 1.281 -0.661", "H -1.346 2.441 2.019", "H 2.054 0.025 -3.881", "H 2.164 -0.294 -2.356", "H -1.408 0.244 -2.069", "H -0.042 -0.107 -2.780", "H 0.303 1.203 0.871", "H -0.491 0.402 3.014"]}, "run_times": ["search by a learned potential (OrbMol-v2) plus a model of solvation (28 atoms): 996 s on 32 vCPUs (AMD EPYC).", "convergence of saddles, with the descents to their ends, by B3LYP-D4 in C-PCM water, in PySCF, 3 runs (28 atoms): 328 to 716 s each on 16 vCPUs (AMD EPYC, Intel Xeon).", "relaxation of the lowest candidates by B3LYP-D4 in C-PCM water, in PySCF, 3 runs (28 atoms): 488 to 556 s each on 16 vCPUs (AMD EPYC).", "search by a learned potential (OrbMol-v2) plus a model of solvation, 10 runs (10 to 28 atoms): 32 to 951 s each on 16 vCPUs (AMD EPYC, Intel Xeon).", "vibrations by B3LYP-D4 in C-PCM water, in PySCF, 6 runs (28 atoms): 729 to 1,227 s each on 32 vCPUs (AMD EPYC).", "def2-TZVPD single points in PySCF, in four functionals in SMD water, and in ωB97M-V also in C-PCM and a vacuum, 6 runs (28 atoms): 639 to 1,180 s each on 8 vCPUs (AMD EPYC, Intel Xeon).", "relaxation of the lowest candidates by B3LYP-D4 in C-PCM water, in PySCF (18 atoms): 242 s on 8 vCPUs (Intel Xeon).", "vibrations by B3LYP-D4 in C-PCM water, in PySCF (18 atoms): 504 s on 16 vCPUs (AMD EPYC).", "relaxation of the lowest candidates by B3LYP-D4 in C-PCM water, in PySCF, 4 runs (2 to 11 atoms): 12 to 157 s each on 4 vCPUs (AMD EPYC, Intel Xeon).", "vibrations by B3LYP-D4 in C-PCM water, in PySCF, 4 runs (2 to 11 atoms): 7 to 186 s each on 4 vCPUs (AMD EPYC, Intel Xeon).", "search by a learned potential (OrbMol-v2) plus a model of solvation, 2 runs (2 to 9 atoms): 11 to 130 s each on 4 vCPUs (AMD EPYC).", "def2-TZVPD single points in PySCF, in four functionals in SMD water, and in ωB97M-V also in C-PCM and a vacuum, 5 runs (2 to 18 atoms): 11 to 418 s each on 4 vCPUs (AMD EPYC, Intel Xeon)."]}